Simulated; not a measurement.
{"formula": "ScNiRhSn", "space_group": "F-43m", "property": "relaxed structure and formation energy", "method": {"name": "r²SCAN", "program": "dft", "known_error": "On magnetic metals in our tests, it missed measured formation enthalpies by 0.08 eV per atom and volumes by 2% on average. Its competing phases and elements may have used any of our builds. Put on one zero, their energies agreed within 0.13 meV per atom in nine of ten, but about one magnetic run in fifty ended in another state."}, "notes": ["A learned potential took the relaxation's first steps, and DFT finished it. No distortion of lower symmetry was looked for, except any that an order of spins or orbitals brings, so the crystal may be unstable against one.", "The values with spin–orbit coupling rest on a further run, with no atom moved and the spins started along c. All the others leave it out.", "The hull is built from a list of measured and predicted phases of these elements, in the same method. Most of those were relaxed by a learned potential and then loosely by DFT, which in a few left the potential's cell as it was.", "In our tests the cohesive energies of 22 transition metals missed by 0.4 eV per atom on average, and a compound carries its elements' errors in proportion.", "The states at the Fermi level are averaged over about 0.1 eV.", "The formation energy is relative to hcp Sc (ferromagnetic in r²SCAN, unlike the real metal; the moments lower that metal by about 40 meV per Sc atom), ferromagnetic fcc Ni, fcc Rh and grey Sn.", "Our list of phases has no other structure of this formula, so none was compared.", "r²SCAN puts grey tin, the reference for Sn, about 0.1 eV per atom too far below white tin, the metal (against the real difference in Mehl et al., arXiv:2010.07168). So a metal's formation energy can be about 0.1 eV too high for each Sn atom, as our fit to measured intermetallics also finds, with a wide scatter. That changes its energy above the hull only where elemental Sn is a competing phase."], "caution": "Some of these results are doubtful; see the notes after them.", "structure": {"cell": {"a": 6.326}, "sites": [["Sc", "4a", 0, 0, 0], ["Ni", "4c", 0.25, 0.25, 0.25], ["Rh", "4d", 0.75, 0.75, 0.75], ["Sn", "4b", 0.5, 0.5, 0.5]], "relaxed_in": "r²SCAN", "before_relaxation": {"source": "a calculated one from the Open Quantum Materials Database", "space_group": "F-43m", "cell": {"a": 6.375}, "sites": [["Sc", "4a", 0, 0, 0], ["Ni", "4c", 0.25, 0.25, 0.25], ["Rh", "4d", 0.75, 0.75, 0.75], ["Sn", "4b", 0.5, 0.5, 0.5]]}}, "values": {"formation_energy_eV_per_atom": -0.694, "energy_above_hull_meV_per_atom": 52, "cohesive_energy_eV_per_atom": 5.04, "band_gap_eV": 0.0, "states_at_fermi_level_per_eV_per_atom": 0.49, "unenhanced_sommerfeld_coefficient_mJ_per_K2_per_mol_of_atoms": 1.16, "density_g_per_cm3": 8.53, "volume_Å3_per_atom": 15.83, "magnetic_order": "antiferromagnetic", "kind_of_order_is_decided_in_this_method": true, "net_moment_μB_per_formula_unit": 0.0, "formation_energy_with_spin_orbit_eV_per_atom": -0.691, "band_gap_with_spin_orbit_eV": 0.0, "states_at_fermi_level_with_spin_orbit_per_eV_per_atom": 0.5, "dimensions_of_bonding": 3, "is_polar": false, "nearest_neighbours_Å": {"Ni–Sn": 2.74, "Sc–Rh": 2.74}, "neighbours": {"Sc": "4 Rh at 2.74 Å, 4 Ni at 2.74 Å and 6 Sn at 3.16 Å", "Ni": "4 Sn at 2.74 Å, 4 Sc at 2.74 Å and 6 Rh at 3.16 Å", "Rh": "4 Sc at 2.74 Å, 4 Sn at 2.74 Å and 6 Ni at 3.16 Å", "Sn": "4 Ni at 2.74 Å, 4 Rh at 2.74 Å and 6 Sc at 3.16 Å"}, "lowest_mixture_of_other_formulas": [{"formula": "Sc2Rh3Sn2", "space_group": "R3m", "share_of_atoms": 0.583, "formation_energy_eV_per_atom": -0.962, "structure_is_by_analogy": true}, {"formula": "ScNi4Sn", "space_group": "F-43m", "share_of_atoms": 0.312, "formation_energy_eV_per_atom": -0.379, "structure_is_from": "the Materials Project"}, {"formula": "Sc3Ni4Sn3", "space_group": "P3m1", "share_of_atoms": 0.104, "formation_energy_eV_per_atom": -0.634, "structure_is_from": "our own calculations"}], "energy_above_that_mixture_meV_per_atom": 52}, "notes_on_the_results": {"notes": ["Only some starts reach its moments, and DFT often gives such a metal moments that the real one lacks, so this one's may not be real."]}, "run_times": {"relaxation_and_ground_state": ["The learned potential PET-OMat, first guess at the structure, which DFT may not use (4 atoms): 7 s on 4 vCPUs (AMD EPYC).", "r²SCAN single point, 7 runs: from 5 s (4 atoms, 8×8×8 k-mesh, light settings) to 18 s (8 atoms, 256 k-points, spin-polarised, light settings) on 4 vCPUs (AMD EPYC), summing to 67 s.", "r²SCAN single point (8 atoms, 1,728 k-points, spin-polarised): 26 s on 16 vCPUs (AMD EPYC).", "r²SCAN relaxation, 4 runs (4 atoms, 4 steps): from 14 s (9×9×9 k-mesh, spin-polarised) to 18 s (3,456 k-points) on 4 vCPUs (AMD EPYC), summing to 64 s.", "r²SCAN single point with band energies (8 atoms, 1,728 k-points, bands at 180 k-points, spin-polarised): 37 s on 16 vCPUs (AMD EPYC).", "r²SCAN single point with density of states (8 atoms, 196 k-points, 1,568-point k-mesh for the density of states, spin-polarised): 18 s on 16 vCPUs (AMD EPYC).", "r²SCAN+SOC single point with density of states (8 atoms, 196 k-points, 1,568-point k-mesh for the density of states): 60 s on 16 vCPUs (AMD EPYC).", "Together these used 47 vCPU-minutes."]}}